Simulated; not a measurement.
{"formula": "Rb3La3PuSe8", "space_group": "R-3m", "property": "relaxed structure and formation energy", "method": {"name": "r²SCAN+rVV10", "program": "dft", "known_error": "On compounds of Pa to Cm in our tests, with or without rVV10, it missed over 50 measured formation enthalpies by 0.07 to 0.08 eV per atom and 147 volumes by 2.2% on average."}, "notes": ["A learned potential took the relaxation's first steps, and DFT finished it. No distortion of lower symmetry was looked for, except any that an order of spins or orbitals brings, so the crystal may be unstable against one.", "The values with spin–orbit coupling rest on a further run, with no atom moved and the spins started along c. All the others leave it out. With Pa to Cm we haven't tested the coupling's effect on the formation energy against measurement, and it can differ much between functionals and between programs.", "The hull is built from a list of measured and predicted phases of these elements, in the same method. Most of those were relaxed by a learned potential and then loosely by DFT, which in a few left the potential's cell as it was.", "In our tests the cohesive energies of Th to Cm missed by up to 1 eV per atom.", "The density takes Pu's mass number as 244.", "A label such as Se1 counts that element's sites, in the structure's order.", "The formation energy is relative to bcc Rb, double hcp La, distorted δ-Pu (not its usual form, antiferromagnetic in r²SCAN+rVV10, unlike the real metal) and trigonal Se.", "Our list of phases has no other structure of this formula, so none was compared.", "A partly filled 5f shell has several states in r²SCAN, and a calculation can end in one that is up to 0.1 eV per atom above the lowest, with another gap and another ranking of the magnetic orders.", "The moments on plutonium are the spins alone, without the orbital moment, which opposes the spin and is usually as large or larger. The real moments on plutonium, and their order, may be quite different, or they may vanish. With five 5f electrons plutonium's real moment is about 1 μB at most, and with six it is zero, so a larger spin here doesn't mean a larger real moment.", "Plutonium has no stable isotope, so this crystal is radioactive.", "With spin–orbit coupling a gap in r²SCAN+rVV10 is usually too narrow, so it needn't be nearer the real one than the gap without.", "r²SCAN+rVV10 can choose the wrong magnetic order, or give one to a crystal that really has none."], "caution": "Some of these results are doubtful; see the notes after them.", "values": {"formation_energy_eV_per_atom": -1.964, "energy_above_hull_meV_per_atom": 43, "cohesive_energy_eV_per_atom": 4.66, "band_gap_eV": 0.81, "gap_is_direct": false, "least_direct_gap_eV": 0.83, "density_g_per_cm3": 4.87, "volume_Å3_per_atom": 35.18, "magnetic_order": "antiferromagnetic", "kind_of_order_is_decided_in_this_method": false, "net_moment_μB_per_formula_unit": 0.0, "formation_energy_with_spin_orbit_eV_per_atom": -1.97, "band_gap_with_spin_orbit_eV": 0.66, "dimensions_of_bonding": 3, "is_polar": false, "nearest_neighbours_Å": {"Pu–Se": 2.85, "La–Se": 3.01, "Rb–Se": 3.45}, "neighbours": {"Rb": "6 Se (2 at 3.45 and 4 at 3.46 Å) [RbSe₆ octahedron, angles 74 to 106°]", "La": "6 Se (2 at 3.01 and 4 at 3.02 Å) [LaSe₆ octahedron, angles 81 to 99°]", "Pu": "6 Se at 2.85 Å [PuSe₆ octahedron, angles 87 to 93°]", "Se1": "3 La at 3.01 Å and 3 Rb at 3.45 Å", "Se2": "1 Pu at 2.85 Å, 2 La at 3.02 Å and 2 Rb at 3.46 Å"}, "lowest_mixture_of_other_formulas": [{"formula": "RbLaSe2", "space_group": "R-3m", "share_of_atoms": 0.533, "formation_energy_eV_per_atom": -2.088, "structure_is_from": "the Materials Project"}, {"formula": "RbPuSe2", "space_group": "R-3m", "share_of_atoms": 0.267, "formation_energy_eV_per_atom": -1.82, "structure_is_by_analogy": true}, {"formula": "LaSe2", "space_group": "P2_1/c", "share_of_atoms": 0.2, "formation_energy_eV_per_atom": -2.043, "structure_is_from": "the Materials Project"}], "energy_above_that_mixture_meV_per_atom": 43}, "structure": {"cell": {"a": 8.748, "c": 23.889}, "sites": [["Rb", "9d", 0.5, 0, 0.5], ["La", "9e", 0.5, 0, 0], ["Pu", "3a", 0, 0, 0], ["Se", "6c", 0, 0, 0.265], ["Se", "18h", 0.158, 0.842, 0.0648]], "relaxed_in": "r²SCAN+rVV10", "before_relaxation": {"source": "a calculated one from the Alexandria database", "space_group": "R-3m", "cell": {"a": 8.818, "c": 24.281}, "sites": [["Rb", "9d", 0.5, 0, 0.5], ["La", "9e", 0.5, 0, 0], ["Pu", "3a", 0, 0, 0], ["Se", "6c", 0, 0, 0.2663], ["Se", "18h", 0.158, 0.842, 0.0636]]}}, "notes_on_the_results": {"notes": ["Through its 6 Se, La shares edges with 4 La and 2 Pu. Through its 6 Se, Pu shares edges with 6 La. That count leaves out Rb.", "The magnetic order is undecided, since the lowest states are too close to rank with confidence.", "The gap depends on the order: in r²SCAN+rVV10 and on the same k-points, another state, with a net moment of 4.0 μB per formula unit, has a gap that is 0.11 eV narrower.", "Its gap is called direct or indirect in the zone of the magnetic cell, which is twice as large as the crystal's primitive cell and folds its bands. r²SCAN puts the filled 5f levels of plutonium too high and the empty ones too low, so the real gap may be much wider than r²SCAN's.", "Its band edges weren't searched for again with spin–orbit coupling, so its gap with that may be too wide.", "A run with spin–orbit coupling can settle in several states, so it was started both afresh and from the saved density of a run without the coupling. The start from the density gives the values with the coupling, since it ended 26 meV per Pu atom below the fresh start, which had a gap of 0.87 eV. These starts can't rule out a still lower state. Each run that read the density was on the DFT code, and its time includes a repeat of the run that saved it."]}, "run_times": {"relaxation_and_ground_state": ["The learned potential PET-OMat, first guess at the structure, which DFT may not use (15 atoms): 8 s on 4 vCPUs (Intel Xeon).", "r²SCAN+rVV10 single point (15 atoms, 25 k-points, spin-polarised): 1.9 min on 4 vCPUs (Intel Xeon).", "r²SCAN+rVV10 single point, 7 runs (spin-polarised): from 44 s (15 atoms, 128 k-points) to 6.5 min (30 atoms, 32 k-points, light settings) on 16 vCPUs, summing to 16 min.", "r²SCAN+rVV10 relaxation, 5 runs (spin-polarised): from 53 s (15 atoms, 108 k-points, 2 steps) to 15 min (30 atoms, 24 k-points, 6 steps) on 16 vCPUs, summing to 42 min.", "r²SCAN+rVV10 single point with band energies, 3 runs (30 atoms, spin-polarised): from 77 s (15 k-points, bands at 10 k-points) to 10 min (48 k-points, bands at 55 k-points) on 16 vCPUs, summing to 20 min.", "r²SCAN+rVV10+SOC single point with band energies, 2 runs (30 atoms, 15 k-points, bands at 10 k-points): 12 to 24 min each on 16 vCPUs.", "Together these used 31 vCPU-hours."]}}